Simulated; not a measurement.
{"formula": "Be2(BO3)F", "space_group": "R-3c", "property": "effective masses", "method": {"name": "r²SCAN without spin–orbit coupling or phonons, as the bare bands' conductivity masses, averaged over each edge's carriers at 300 K", "program": "The DFT code and BoltzTraP2 26.3.1", "known_error": "In our tests against HSE06 with spin–orbit coupling, r²SCAN's mean masses were 8% off for the electrons of 12 semiconductors and 13% off for the holes of nine, which were mostly too light."}, "notes": ["A carrier's mass is the harmonic mean over directions.", "The distance to the next band is the least at one k-point, among the states within 0.1 eV of the edge.", "The remaining notes are on the crystal's structure and ground state.", "The gap in r²SCAN is typically 20 to 30% too narrow, by our tests."], "structure": {"cell": {"a": 4.438, "c": 24.951}, "sites": [["Be", "12c", 0, 0, 0.0629], ["B", "6a", 0, 0, 0.25], ["O", "18e", 0.3087, 0, 0.25], ["F", "6b", 0, 0, 0]], "relaxed_in": "r²SCAN", "starting_structure": "a measured one from the Crystallography Open Database"}, "values": {"electron_mass_mₑ": 0.62, "electron_masses_by_direction_mₑ": {"in the ab plane": 0.7, "along c": 0.49}, "electron_density_of_states_mass_mₑ": 0.62, "effective_density_of_conduction_states_at_300_K_per_cm3": 1.2e+19, "conduction_bottom_at": "Γ", "distance_to_the_next_conduction_band_eV": 1.93, "hole_mass_mₑ": 2.3, "hole_masses_by_direction_mₑ": {"in the ab plane": 1.8, "along c": 5.0}, "hole_density_of_states_mass_mₑ": 3.7, "effective_density_of_valence_states_at_300_K_per_cm3": 1.8e+20, "valence_top_at": "Γ", "distance_to_the_next_valence_band_eV": 0.0}, "ground_state": {"method": "r²SCAN", "program": "dft", "energy_above_hull_meV_per_atom": 0, "magnetic_order": "none"}, "notes_on_the_results": {"notes": ["Two bands meet at the valence top."]}, "run_times": {"this_property": ["r²SCAN single point with band energies (14 atoms, 64 k-points, bands at 50 k-points): 6 s on 4 vCPUs (AMD EPYC).", "r²SCAN single point with band energies, 4 runs (14 atoms, 64 k-points): from 6 s (bands at 135 k-points) to 10 s (bands at 320 k-points) on 16 vCPUs (AMD EPYC), summing to 29 s.", "BoltzTraP2, band interpolation and Boltzmann transport (14 atoms, 5 bands, 274 irreducible k-points): 6 s on 4 vCPUs (AMD EPYC).", "Together these used 8.5 vCPU-minutes."]}}